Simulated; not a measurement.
{"formula": "Ta12MoO33", "space_group": "C2", "property": "surface energy and band edges", "of": {"face": "(1 1 0)", "terminations": ["O, with half a plane of O at 0.53 Å and O at 0.67 Å beneath it as cut", "half a plane of O, with 2 O at 0.28 Å and Ta at 0.60 Å beneath it as cut"]}, "method": {"name": "r²SCAN on a slab", "program": "dft"}, "notes": ["The cut isn't flat, but goes round some atoms.", "The cut breaks 7.7 Ta–O (1.92 to 2.17 Å) bonds per nm², for the two new faces together.", "The slab's two sides differ, so its energy and stress are their means, and any pair of numbers is in the order of the terminations.", "The slab is bare and stoichiometric. A learned potential (PET-OMat) chose its cut.", "The values leave out spin–orbit coupling.", "The remaining notes are on the crystal's structure and ground state.", "The gap in r²SCAN is typically 20 to 30% too narrow, by our tests."], "caution": "Some of these results are doubtful; see the notes after them.", "structure": {"cell": {"a": 22.381, "b": 3.821, "c": 17.799, "beta": 123.43}, "sites": [["Ta", "4c", 0.035, 0.0015, 0.2862], ["Ta", "4c", 0.0831, 0, 0.6192], ["Ta", "4c", 0.1305, 0.504, 0.2322], ["Ta", "4c", 0.1337, 0.9953, 0.955], ["Ta", "4c", 0.2016, 0.0007, 0.5263], ["Ta", "4c", 0.2474, 0.4982, 0.1372], ["Mo", "2a", 0, 0.2481, 0], ["O", "2b", 0, -0.0002, 0.5], ["O", "4c", 0.0241, 0.0008, 0.6738], ["O", "4c", 0.0337, 0.5005, 0.0982], ["O", "4c", 0.049, -0.0001, 0.8442], ["O", "4c", 0.0504, 0.5015, 0.2696], ["O", "4c", 0.0719, 0.999, 0.0135], ["O", "4c", 0.0898, 0.5, 0.6311], ["O", "4c", 0.1058, 0.002, 0.2307], ["O", "4c", 0.1225, 0.0011, 0.4029], ["O", "4c", 0.1472, 0.0004, 0.5739], ["O", "4c", 0.1492, 0.4976, 0.9905], ["O", "4c", 0.1751, -0.0009, 0.7498], ["O", "4c", 0.1786, 0.4992, 0.1748], ["O", "4c", 0.1969, -0.0015, 0.9183], ["O", "4c", 0.2074, 0.501, 0.3491], ["O", "4c", 0.2218, 0.5008, 0.5189], ["O", "4c", 0.2233, -0.0019, 0.1013]], "relaxed_in": "r²SCAN", "starting_structure": "a calculated one from the Materials Project", "slab": {"atoms": 230, "thickness_A": 18.7, "surface_cell": {"a": 11.35, "b": 15.04, "gamma": 96.4}}}, "values": {"mean_surface_energy_J_per_m2": null, "ionisation_energy_eV": null, "electron_affinity_eV": null}, "ground_state": {"method": "r²SCAN", "program": "dft", "energy_above_hull_meV_per_atom": 0, "magnetic_order": "none"}, "notes_on_the_results": {"notes": ["As cut, the slab has an electric field inside, from a polar cut or from charge that passes between its sides, and it wasn't relaxed. Another termination of this face needn't have one. Such a field tilts a slab's levels, and makes its energy depend on its thickness. So its figures are unreliable, and none is given as a value."], "on_the_method": {"known_error": "None applies, since it gives no value."}}, "run_times": {"this_property": ["The learned potential PET-OMat, first guess at the structure, which DFT may not use (46 atoms): 11 s on 4 vCPUs (Intel Xeon).", "The learned potential PET-OMat, screening and relaxations of candidate slabs, 8 runs: from 11 s (at most 128 atoms) to 13 min (at most 200 atoms, 7 faces) on 16 vCPUs, summing to 48 min.", "r²SCAN relaxation in a fixed cell (92 atoms, 5 k-points, cell with vacuum, 11 steps): 65 s on 16 vCPUs (AMD EPYC).", "r²SCAN single point, 3 runs: from 58 s (46 atoms, 28 k-points) to 3.3 min (92 atoms, 12 k-points, cell with vacuum) on 4 vCPUs, summing to 6.3 min.", "r²SCAN single point (46 atoms, 360 k-points): 11 s on one H100 GPU.", "r²SCAN single point (46 atoms, 390 k-points): 5.5 min on 16 vCPUs (AMD EPYC).", "r²SCAN relaxation in a fixed cell (138 atoms, 5 k-points, cell with vacuum, 11 steps): 2.4 min on 16 vCPUs (AMD EPYC).", "r²SCAN single point, 17 runs: from 19 s (46 atoms, 24 k-points) to 19 min (184 atoms, 30 k-points, cell with vacuum) on 16 vCPUs, summing to 68 min.", "r²SCAN single point, 2 runs (230 atoms, 20 k-points, cell with vacuum): 8.4 to 10 min each on 32 vCPUs (AMD EPYC).", "r²SCAN single point with band energies, 3 runs: from 15 s (46 atoms, 24 k-points, bands at 1 k-point) to 4.5 min (138 atoms, 12 k-points, bands at 15 k-points, cell with vacuum) on 16 vCPUs, summing to 5.2 min.", "HSE06 single point with band energies (46 atoms, 24 k-points, bands at 2 k-points): 83 s on 32 vCPUs (AMD EPYC).", "HSE06 single point (92 atoms, 4 k-points, cell with vacuum): 3.4 min on 16 vCPUs (AMD EPYC).", "Together these used 47 vCPU-hours and 11 s of an H100.", "These runs were for 7 cuts of its faces together."]}}